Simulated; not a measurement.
{"series": "Core levels after adsorption of N on bare silicides and aluminides", "what_changes": "the compound", "about": "These values are gathered from the members' own records, and the series may have further members that aren't given here. A pair of members is compared in the methods that have both. The methods disagree on it if two put it in opposite orders, each by more than any stated margin, and it's otherwise too close to tell if one is within that margin. Signs are counted likewise. A percentage is null where the mean size is within the margin. Agreement between methods doesn't show that they're right.", "quantities": [{"quantity": "N 1s binding energy from the Fermi level, in eV", "methods_and_checks": ["Plane-wave PAW DFT in VASP 6.6.1, as the difference of total energies with and without a core hole, corrected on a surface for the hole's periodic images. Each functional takes the same structure, which r²SCAN+rVV10 in our DFT code relaxed, mostly from a learned potential's proposal. Each element's binding energies are tied to one measured line, so the functionals' agreement on their size shows little, and it's their changes between members that test them. The runs have a frozen core, and on our test molecules r²SCAN's 2p shifts of Al, Si, P and S were on average 6 to 7% larger than all-electron PySCF's, by up to 0.6 eV, and some metals' were off by as large a share or more. A small shift whose initial- and final-state parts nearly cancel can be off by a larger one. A member with unlike atoms of an element gives the sort that its note names. Unless the quantity names an element, that atom can be of another element from one member to the next, as the one that binds comes first. Outside metals each face has its own zero, its vacuum level, so a change of binding energy between faces includes that of their potentials, and spectra wouldn't show it as it stands. Members can differ in their site and coverage, and their own records have the known errors."], "members": [{"member": "bare C54-TiSi₂(001)", "note": "1s of N, bonded to 2 Si and 2 Ti of the surface; its sort is unchecked against measurements", "r²SCAN": 396.73, "RPBE": 396.75, "PBEsol": 396.96}, {"member": "bare CoSi₂(111), ending in a Si–Co–Si trilayer", "note": "1s of N, bonded to 3 Si of the surface; its sort is unchecked against measurements", "r²SCAN": 396.52, "RPBE": 396.59, "PBEsol": 396.82}, {"member": "bare NiSi(010), in the setting Pnma, whose b is the shortest axis", "note": "1s of N, bonded to 2 Si and 2 Ni of the surface; its sort is unchecked against measurements", "r²SCAN": 396.6, "RPBE": 396.67, "PBEsol": 396.88}, {"member": "bare NiAl(110)", "note": "1s of N, bonded to 2 Ni and 3 Al of the surface; its sort is unchecked against measurements", "r²SCAN": 396.66, "RPBE": 396.74, "PBEsol": 396.97}, {"member": "bare RuAl(110)", "note": "1s of N, bonded to 2 Ru and Al of the surface; its sort is unchecked against measurements", "r²SCAN": 396.89, "RPBE": 396.98, "PBEsol": 397.19}], "agreement": {"margin": 0.1, "all methods": {"on_each_member's_sign": {"agree": 5, "disagree": 0}, "on_each_pair's_order": {"agree": 6, "disagree": 0, "too_close_to_tell": 4}}, "RPBE against r²SCAN": {"on_each_member's_sign": {"agree": 5, "disagree": 0}, "on_each_pair's_order": {"agree": 6, "disagree": 0, "too_close_to_tell": 4}, "mean_difference": 0.066, "mean_absolute_difference_as_percent_of_the_mean_size": 0.0, "mean_absolute_difference_in_changes_between_members_as_percent_of_their_mean_size": 17.2}, "PBEsol against r²SCAN": {"on_each_member's_sign": {"agree": 5, "disagree": 0}, "on_each_pair's_order": {"agree": 6, "disagree": 0, "too_close_to_tell": 4}, "mean_difference": 0.284, "mean_absolute_difference_as_percent_of_the_mean_size": 0.1, "mean_absolute_difference_in_changes_between_members_as_percent_of_their_mean_size": 20.7}}}, {"quantity": "shift from the substrate's own line, of a surface atom that the species has changed, in eV", "methods_and_checks": ["Plane-wave PAW DFT in VASP 6.6.1, as the difference of total energies with and without a core hole, corrected on a surface for the hole's periodic images. Each functional takes the same structure, which r²SCAN+rVV10 in our DFT code relaxed, mostly from a learned potential's proposal. Each element's binding energies are tied to one measured line, so the functionals' agreement on their size shows little, and it's their changes between members that test them. The runs have a frozen core, and on our test molecules r²SCAN's 2p shifts of Al, Si, P and S were on average 6 to 7% larger than all-electron PySCF's, by up to 0.6 eV, and some metals' were off by as large a share or more. A small shift whose initial- and final-state parts nearly cancel can be off by a larger one. A member with unlike atoms of an element gives the sort that its note names. Unless the quantity names an element, that atom can be of another element from one member to the next, as the one that binds comes first. Outside metals each face has its own zero, its vacuum level, so a change of binding energy between faces includes that of their potentials, and spectra wouldn't show it as it stands. Members can differ in their site and coverage, and their own records have the known errors."], "members": [{"member": "bare C54-TiSi₂(001)", "note": "2p3/2 of surface Ti bonded to 6 Si, and to N of the species; its sort is unchecked against measurements", "r²SCAN": 0.53, "RPBE": 0.49, "PBEsol": 0.5}, {"member": "bare CoSi₂(111), ending in a Si–Co–Si trilayer", "note": "2p3/2 of surface Si bonded to 2 Co, and to N of the species; its sort is unchecked against measurements", "r²SCAN": -0.04, "RPBE": -0.07, "PBEsol": -0.01}, {"member": "bare NiSi(010), in the setting Pnma, whose b is the shortest axis", "note": "2p3/2 of surface Ni bonded to 4 Si, and to N of the species; its sort is unchecked against measurements", "r²SCAN": -1.02, "RPBE": -0.97, "PBEsol": -0.95}, {"member": "bare NiAl(110)", "note": "2p3/2 of surface Al bonded to 6 Ni and 4 Al, and to N of the species; its sort is unchecked against measurements", "r²SCAN": 0.49, "RPBE": 0.46, "PBEsol": 0.48}, {"member": "bare RuAl(110)", "note": "3d5/2 of surface Ru bonded to 6 Al and 4 Ru, and to N of the species; its sort is unchecked against measurements", "r²SCAN": 0.73, "RPBE": 0.68, "PBEsol": 0.67}], "agreement": {"margin": 0.1, "all methods": {"on_each_member's_sign": {"agree": 4, "disagree": 0, "too_close_to_tell": 1}, "on_each_pair's_order": {"agree": 9, "disagree": 0, "too_close_to_tell": 1}}, "RPBE against r²SCAN": {"on_each_member's_sign": {"agree": 4, "disagree": 0, "too_close_to_tell": 1}, "on_each_pair's_order": {"agree": 9, "disagree": 0, "too_close_to_tell": 1}, "mean_difference": -0.02, "mean_absolute_difference_as_percent_of_the_mean_size": 7.1, "mean_absolute_difference_in_changes_between_members_as_percent_of_their_mean_size": 5.2}, "PBEsol against r²SCAN": {"on_each_member's_sign": {"agree": 4, "disagree": 0, "too_close_to_tell": 1}, "on_each_pair's_order": {"agree": 9, "disagree": 0, "too_close_to_tell": 1}, "mean_difference": 0.0, "mean_absolute_difference_as_percent_of_the_mean_size": 7.1, "mean_absolute_difference_in_changes_between_members_as_percent_of_their_mean_size": 7.9}}}]}